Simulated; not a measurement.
{"formula": "SnS2", "space_group": "P-3m1", "property": "the optical frequencies, with the atoms that move in each", "method": {"name": "lattice dynamics at Γ, starting from the crystal as relaxed in r²SCAN+D4", "program": "our DFT code", "run_in": "r²SCAN+D4", "as_run": ["Our DFT code calculated the vibrations at Γ from displacements in r²SCAN+D4, for the relaxed crystal."], "in_general": "The harmonic frequencies at the zone centre of the primitive cell are calculated in the ground state's own method and magnetic order, for a metal or an insulator. They leave out the longitudinal shift, anharmonicity and the rest of the zone, so they can't show that a crystal is stable. Against 15 or more crystals' measurements, r²SCAN's and HSE06's highest frequency was typically 2 or 3% off, more if soft. Our DFT code gives the force constants, or VASP the forces on displaced atoms, from which our own scripts take them. The scripts impose the crystal's symmetry and the acoustic sum rule, and find the modes."}, "notes": ["Our DFT code calculated the vibrations at Γ from displacements in r²SCAN+D4, for the relaxed crystal."], "structure": {"cell": {"a": 3.663, "c": 6.008}, "sites": [["Sn", "1a", 0, 0, 0], ["S", "2d", "1/3", "2/3", 0.2434]], "relaxed_in": "r²SCAN+D4", "starting_structure": "a measured one from the Crystallography Open Database"}, "values": {"lowest_optical_vibration_at_Γ_in_cm⁻¹": 208, "highest_vibration_at_Γ_without_the_longitudinal_shift_in_cm⁻¹": 345}, "notes_on_the_results": {"notes": ["Optical vibrations at Γ in cm⁻¹, each with the element that has the largest share of its kinetic energy: 208 (×2, 65% S), 209 (×2, 100% S), 318 (100% S), 345 (65% S). In a polar crystal these are the transverse frequencies.", "Each element's frequency in cm⁻¹, if one of its atoms moved in every primitive cell, all in step, with the other atoms held, as a root mean square over sites and directions: Sn 155 and S 232. That leaves out the forces between an atom and its own copies, the nearest 3.7 Å away, so an atom that moved alone could be far faster. The root mean square of all the frequencies at Γ, with the three acoustic ones as zero, is 209 cm⁻¹."]}, "run_times": {"this_calculation": ["Our DFT code, r²SCAN+D4 finite-difference Γ-point phonons with their ground state (3 atoms, 243 k-points): 54 s on 4 vCPUs (Intel Xeon)."]}}